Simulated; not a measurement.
{"formula": "Ag2CdSiSe4", "space_group": "I-42m", "property": "point defect", "of": {"defect": "Si vacancy"}, "method": {"name": "HSE06 supercell at one k-point, with the atoms held where r²SCAN+rVV10 left them after a search in PBEsol, and corrected for its size", "program": "VASP 6.6.1, with our DFT code for the band gap and the permittivities, and pydefect 0.10.1 for the correction", "known_error": "This sort of defect wasn't checked systematically, but donors' levels deeper than 0.1 eV were 0.3 eV from measured ones on average, and anion vacancies' 0.5 eV."}, "notes": ["Charges from +4 to −4 were calculated, in a supercell of 48 atoms whose images lie 11.0 Å apart. There, at one mean-value k-point, away from Γ, VASP relaxed 59 defect structures with PBEsol, and then, with r²SCAN+rVV10, the best at each charge that the defect held. A relaxation stops, often at its first step in the second functional, once it is predicted to gain under 4 meV more in the first or 8 meV in the second, and that gain is counted. One that runs out of steps may have up to 50 meV left. The size correction (after Kumagai and Oba) uses a static permittivity of 9.1 to 10.7 by axis.", "VASP then ran HSE06 on six of the defect's structures and on the perfect cell, with the atoms held. Those are the states that were stable in r²SCAN or might become so, and the hybrid hasn't tested any other charge. The valence-band top is the perfect cell's highest level, moved by r²SCAN's step from its k-point to the true top, and the gap of 1.4 eV is HSE06's by our DFT code.", "The remaining notes are on the crystal's structure and ground state.", "Another structure of this formula, one from our own calculations in space group I-4, lies 12 meV per atom below the crystal.", "r²SCAN+rVV10 puts Cu's and Ag's filled d levels too high, so such a compound's gap is typically 0.6 to 1.1 eV too narrow, and can close."], "caution": "Some of these results are doubtful; see the notes after them.", "structure": {"cell": {"a": 5.805, "c": 12.01}, "sites": [["Ag", "4d", 0, 0.5, 0.25], ["Cd", "2a", 0, 0, 0], ["Si", "2b", 0, 0, 0.5], ["Se", "8i", 0.2217, 0.2217, 0.3846]], "relaxed_in": "r²SCAN+rVV10", "starting_structure": "a calculated one, made by putting other elements into a structure from the Materials Project or the Crystallography Open Database and relaxing it with the learned potential PET-OMat"}, "values": {"host_band_gap_eV": 1.4, "stable_charges": [2, 1, 0, -2, -3], "transition_levels": [{"charges": "+2/+1", "above_valence_band_eV": 0.51, "below_conduction_band_eV": 0.89}, {"charges": "+1/0", "above_valence_band_eV": 0.79, "below_conduction_band_eV": 0.61}, {"charges": "0/-2", "above_valence_band_eV": 1.1, "below_conduction_band_eV": 0.3}, {"charges": "-2/-3", "above_valence_band_eV": 1.39, "below_conduction_band_eV": 0.01}]}, "ground_state": {"method": "r²SCAN+rVV10", "program": "our DFT code", "energy_above_hull_meV_per_atom": 30, "magnetic_order": "none"}, "notes_on_the_results": {"notes": ["As the Fermi level rises through the gap, the defect's charge goes from +2 to +1, then 0, then −2, then −3. (+2/+1) lies 0.51 eV above the valence-band top and 0.89 eV below the conduction-band bottom. (+1/0) lies 0.79 eV above the valence-band top and 0.61 eV below the conduction-band bottom. (0/−2) lies 1.10 eV above the valence-band top and 0.30 eV below the conduction-band bottom. It takes more than one electron at once (negative U), and there the charge −1 lies 0.11 eV higher. (−2/−3) lies 1.39 eV above the valence-band top and 0.01 eV below the conduction-band bottom.", "Counting from the valence-band top, the study from r²SCAN+rVV10's energies, in the same gap, has (+2/0) at 0.39 eV; (0/−1) at 0.70 eV; (−1/−2) at 1.10 eV.", "At a charge of −3, with one unpaired electron and 59% of the atoms' spin on three Se, its 4 nearest Se (at first 2.29 Å away) move by up to 0.5 Å inwards. At a charge of −2, with two unpaired electrons and 56% of the atoms' spin on four Se, its 4 nearest Se (at first 2.29 Å away) move by up to 0.4 Å inwards. At a charge of 0, one Se atom nearby moves 2.1 Å, into the empty site, and then has 3 Se at 2.47 to 2.50 Å. At a charge of +1, with one unpaired electron and 69% of the atoms' spin on three Se, one Se atom nearby moves 2.4 Å, into the empty site, and then has 3 Se at 2.46 to 2.54 Å. At a charge of +2, one Se atom nearby moves 2.2 Å, into the empty site, and then has 3 Se at 2.39 to 2.44 Å.", "At a charge of +4 at least one starting structure didn't settle, or rearranged the whole cell, and is left out. At a charge of −2 or above, the vacancy's holes can bond the anions around it in many ways. So further starting structures brought those anions together, or moved one towards the empty site. The most promising new structures, if any, were also relaxed in r²SCAN+rVV10, and count where it finds them clearly lower. A still lower one isn't ruled out. That near the conduction-band bottom, and at so high a charge, (0/−2) and (−2/−3) may not lie in the gap at all, given the error of the correction for the cell's size.", "Each charge's spin was chosen at a k-point that splits degenerate levels, and in PBEsol unless another came close there, so a higher one may be the true one. At a charge of 0, +1 and +2 it has in effect become Se on Si's site beside a vacancy of Se. No barrier to that change was calculated, so a plain vacancy may persist, with other levels. Only the nearest neighbours are listed, so longer bonds may be left out.", "In r²SCAN another spin lay about as low at a charge of −1 and −2. The hybrid wasn't run with that spin, so such a charge may be more stable than it seems here."]}, "run_times": {"this_property": ["Our DFT code, r²SCAN single point, 2 runs (8 atoms): 8 s (200 k-points) and 9 s (75 k-points) on 4 vCPUs.", "Our DFT code, r²SCAN single point with band energies, 3 runs (8 atoms): from 7 s (5×5×5 k-mesh, bands at 4 k-points) to 16 s (147 k-points, bands at 71 k-points) on 4 vCPUs, summing to 34 s.", "Our DFT code, HSE06 single point with band energies (8 atoms, 75 k-points, bands at 2 k-points): 79 s on 16 vCPUs (Intel Xeon).", "Our DFT code, r²SCAN DFPT Γ-point phonons, permittivity and Born charges with their ground state (8 atoms, 147 k-points, 8×8×8 k-mesh for the density and further k-points of its own for the field's response): 8.8 min on 4 vCPUs (Intel Xeon Platinum 8259CL).", "pydefect, finite-size charge corrections, 68 runs: 2 to 5 s each on 4 vCPUs (Intel Xeon), summing to 2.7 min.", "Its runs, timed or not, include those on the perfect crystal, and the semilocal search for the defect's structures."]}}